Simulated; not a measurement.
{"formula": "Al9Si2O16(BO3)", "space_group": "Cm", "property": "second-order optical susceptibility", "method": {"name": "r²SCAN perturbation theory to third order, for the electrons at low frequency with the ions held", "program": "The DFT code, with our own scripts for the figures over directions", "known_error": "In our tests on 17 crystals with gaps over 1.5 eV in r²SCAN, a main entry was typically 15% from the one measured with infrared light and at worst 3 times it, in NaNO₂, and small entries were far rougher."}, "notes": ["The response has local fields but no excitons, and keeps r²SCAN's own gap, which is about 5.7 eV on its k-mesh, though a mesh can miss the band edges.", "d is half of χ⁽²⁾, in Voigt's notation with x along a, y along b and z normal to both. Symmetry, and Kleinman's at low frequency, gives the entries that aren't listed, and all change sign in the inverted crystal.", "A powder's d is Kurtz and Perry's root mean square over orientations, which ignores phase matching. The largest d is a size, without its sign.", "Miller's ratio is the powder's d over the cube of the mean linear susceptibility.", "The remaining notes are on the crystal's structure and ground state.", "The gap in r²SCAN is typically 20 to 30% too narrow, by our tests."], "structure": {"cell": {"a": 14.981, "b": 5.745, "c": 7.605, "beta": 92.49}, "sites": [["Al", "2a", 0, 0, 0], ["Al", "2a", 0.0448, 0, 0.6464], ["Al", "2a", 0.1971, 0, 0.9845], ["Al", "2a", 0.309, 0, 0.4632], ["Al", "2a", 0.5414, 0, 0.643], ["Al", "4b", 0.1243, 0.2432, 0.3139], ["Al", "4b", 0.3637, 0.2472, 0.7969], ["Si", "2a", 0.4507, 0, 0.1424], ["Si", "2a", 0.6962, 0, 0.9706], ["B", "2a", 0.7701, 0, 0.5111], ["O", "2a", 0.0599, 0, 0.2047], ["O", "2a", 0.0966, 0, 0.8592], ["O", "2a", 0.197, 0, 0.3887], ["O", "2a", 0.2909, 0, 0.8582], ["O", "2a", 0.3799, 0, 0.2914], ["O", "2a", 0.4264, 0, 0.6912], ["O", "2a", 0.5539, 0, 0.2223], ["O", "2a", 0.6158, 0, 0.8258], ["O", "2a", 0.696, 0, 0.4016], ["O", "2a", 0.7934, 0, 0.8804], ["O", "2a", 0.9412, 0, 0.7556], ["O", "4b", 0.0603, 0.2471, 0.5225], ["O", "4b", 0.1942, 0.269, 0.0966], ["O", "4b", 0.308, 0.2905, 0.5681], ["O", "4b", 0.4374, 0.23, 0.0128]], "relaxed_in": "r²SCAN", "starting_structure": "a calculated one from the Materials Project"}, "values": {"powder_d_pm_per_V": 0.14, "largest_d_with_pump_and_harmonic_polarised_alike_pm_per_V": 0.21, "light_polarised_for_that_d": "at θ = 55° from z and φ = 69° from x", "d_pm_per_V": {"d33": 0.17, "d32": 0.12, "d12": 0.12, "d11": 0.06, "d31": -0.02, "d13": -0.02}, "refractive_indices_for_light_polarised": {"at θ = 50° from z and φ = 180° from x": 1.623, "at θ = 40° from z and φ = 0° from x": 1.639, "along b": 1.649}, "miller_ratio_pm_per_V": 0.03}, "ground_state": {"method": "r²SCAN", "program": "dft", "energy_above_hull_meV_per_atom": 12, "magnetic_order": "none"}, "run_times": {"this_property": ["r²SCAN DFPT Raman tensors and χ⁽²⁾ with their ground state (31 atoms, 18 k-points, 48-point k-mesh for the density and further k-points of its own for the field's response): 89 s on 16 vCPUs (AMD EPYC)."]}}